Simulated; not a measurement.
{"formula": "Ti3Fe8In", "space_group": "R3m", "property": "Bader charges", "method": {"name": "r²SCAN, with Bader's analysis of the density", "program": "our DFT code", "known_error": "In our tests on over 100 crystals, our DFT code's and VASP's mean charges of an element differed by 0.01 e in the median, and by about 0.3 e at most, in perchlorates, where our DFT code's match a calculation with all the electrons."}, "notes": ["Sites are numbered by element in the order of the structure's list, and are given only where an element's atoms differ by 0.05 e or more.", "A Bader charge is not an oxidation state: in a salt it's usually smaller, and in an alloy it also counts how the atoms share the space.", "Our own script averages the atoms' charges, and gives any maximum of the density on a bond between two like atoms of a non-metal or metalloid to those atoms.", "Electrons between the atoms, as in an electride, count as an atom's unless the density has a maximum there.", "The remaining notes are on the crystal's structure and ground state.", "r²SCAN puts the magnetic metals Cr, Fe and Co too low in energy beside many of their compounds, so one that has been made can seem unstable, most of all where that element is among its competing phases.", "r²SCAN can give a metal moments that are too large, or that the real one lacks, and can choose the wrong order."], "values": {"mean_charges_e": {"Ti": 1.28, "Fe": -0.48, "In": 0.03}, "charges_of_unlike_sites_e": {"Fe1": -0.37, "Fe2": -0.57, "Fe3": -0.53, "Fe4": -0.45}, "mean_basin_volumes_Å3": {"Ti": 11.0, "Fe": 14.0, "In": 17.7}}, "structure": {"cell": {"a": 4.86, "c": 23.892}, "sites": [["Ti", "3a", 0, 0, 0], ["Ti", "3a", 0, 0, 0.1251], ["Ti", "3a", 0, 0, 0.4999], ["Fe", "3a", 0, 0, 0.3123], ["Fe", "3a", 0, 0, 0.8118], ["Fe", "9b", 0.1661, 0.8339, 0.3966], ["Fe", "9b", 0.1677, 0.8323, 0.8941], ["In", "3a", 0, 0, 0.6248]], "relaxed_in": "r²SCAN", "starting_structure": "a guess, made by putting other elements into a structure that a learned potential had relaxed, and scaling its cell"}, "ground_state": {"method": "r²SCAN", "program": "our DFT code", "energy_above_hull_meV_per_atom": 9, "magnetic_order": "ferrimagnetic"}, "run_times": {"this_property": ["Our DFT code, r²SCAN single point with Bader charges (12 atoms, 500 k-points, spin-polarised): 55 s on 16 vCPUs (Intel Xeon)."]}}